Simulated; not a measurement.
{"material": "amorphous SiO₂/largely crystalline HfO₂ with an oxide layer of 50% Al and 50% W", "family": "dipole layers between amorphous silica and largely crystalline hafnia", "design": {"dopant": "Al", "codopant": "W", "share": 50}, "added_cations_1e14_per_cm2": {"Al": 3.63, "W": 3.63}, "method": "Learned potentials made this structure. NEP89 quenched the two films, and PET-MAD relaxed them, and then, with every mass set to 25 u, melted the middle of the stack at 5000 K, held it at 3200 K for 4.5 ps, cooled it to 1400 K in 9 ps and then to 100 K, and relaxed it. r²SCAN at 500 eV (PAW, Γ point, dipole correction) then relaxed it for up to 12 steps, towards 0.12 eV/Å. Atoms tagged 0 stayed where the potentials put them, and those tagged 2 moved as one body. The undoped stacks' and crystalline oxides' values were calculated beforehand in the DFT code, with the same PAW files. A threshold shift is the vacuum step of a blank, which is the same stack with a layer of HfO₂, less this stack's.", "check_against_measurements": "This method missed its check: for six elements, differences between mean shifts were 0.32 V off, where 0.25 was allowed and predicting no change gives 0.44. That supports a large change's direction, and not its size. The other quantities are unchecked. Measured with Al alone, in other stacks: +40 mV for each 10¹⁴/cm² (Suarez-Segovia et al., IEEE Electron Device Letters), and +0.12 V for 0.56 nm of its oxide (Zheng et al., IEEE Transactions on Electron Devices, 2022). No measured shift was compared for W.", "limits": "There is no silicon channel, gate metal or fixed charge, and the layer was put at the interface by hand. The potentials have no explicit long-range electrostatics. PET-MAD's energies favour large dipoles more than r²SCAN's do, so it probably exaggerates differences between layers. The slab's free faces can set its gap. The melt's height is fixed by an assumed volume for each oxide, which the added thickness mostly repeats.", "note": "This is one small glass. Its step scatters from glass to glass by 0.6 to 1.2 V, depending on the layer, so only the mean of many is a prediction. A state's shares are as the DFT code divides it among the atoms, and another division would give other shares.", "zero_of_the_shifts": "The blank only adds HfO₂ to HfO₂, which should shift nothing, yet its vacuum step lies 0.26 ± 0.05 V from that of the stack with no layer, for an unknown cause. So the zero of these shifts is unsure by about that much, and those from the blank were mostly more negative than the measured ones.", "threshold_shift_of_all_cells_V": {"mean": 0.095, "standard_error": 0.073, "cells": 124, "mean_from_the_stack_with_no_layer": 0.362}, "r2SCAN": {"vacuum_step_hafnia_less_silica_eV": -1.9, "slab_gap_eV": 3.788, "highest_filled_state_shares": {"O": 0.94, "Si": 0.0, "Hf": 0.05, "W": 0.0, "Al": 0.0}, "lowest_empty_state_shares": {"O": 0.38, "Si": 0.0, "Hf": 0.12, "W": 0.48, "Al": 0.02}, "threshold_shift_V": -0.099, "largest_force_left_eV_per_angstrom": 0.085, "dopants": {"Al": {"effective_coordination_number": 4.2, "oxygen_bond_angstrom": 1.793, "share_of_its_oxygens_on_Si": 0.0, "share_of_its_oxygens_on_Hf": 0.73}, "W": {"effective_coordination_number": 4.3, "oxygen_bond_angstrom": 1.813, "share_of_its_oxygens_on_Si": 0.05, "share_of_its_oxygens_on_Hf": 0.63}}, "Si_O_Si_bridges": 47, "oxygens_on_one_Si": 2, "O_O_bonds": 0}, "HSE06_on_that_structure": {"vacuum_step_hafnia_less_silica_eV": -2.032, "slab_gap_eV": 4.899}, "structure_from_the_learned_potentials": {"cell_angstrom": [10.5, 10.5, 30.0], "elements": "O O O O Si O O Si O O O Si O O Si O O Si O O O O O O O O O O Si O Si O Si O O Si O Si O O O O Si O Si O O Si O O Si Si Si O O Si O O O O O Si Si O Si Si O Si Si Si O O O O O O O O O O O Hf Hf O Hf Hf O O O O O O O O O O O O O Hf O Hf O Hf O O O Hf O O O O Hf O O O O O Hf O Hf O Hf Hf Hf Hf Hf Hf Hf Hf O O O Hf Hf O O Hf O O O Hf O Hf O W O O O O W O O O W O O O O O O Al O Al Al O Al W O O", "tags": "10111101010011110011001101001001100010001001010101010111000000010100100111211111222121211122212122222212121112221111221211211111212212222222111211111111111111111111111111", "positions_angstrom": [[1.175, 1.877, 10.156], [8.316, 8.392, 5.632], [3.995, 4.063, 11.832], [0.784, 0.165, 12.158], [1.125, 1.708, 11.788], [8.652, 4.624, 12.629], [6.318, 6.711, 5.453], [4.003, 2.448, 11.684], [1.421, 1.264, 5.707], [6.451, 0.527, 10.598], [6.534, 1.057, 6.132], [5.37, 5.598, 6.145], [4.461, 9.413, 10.484], [4.49, 5.104, 9.657], [8.956, 7.598, 10.99], [0.009, 2.736, 12.325], [9.181, 1.003, 5.773], [1.27, 0.757, 9.004], [6.81, 0.236, 13.366], [7.994, 2.158, 11.924], [0.269, 9.429, 5.908], [5.67, 9.144, 5.94], [2.129, 1.648, 16.069], [3.249, 7.414, 9.32], [2.613, 5.385, 7.748], [6.368, 5.19, 11.6], [7.86, 4.992, 8.309], [8.038, 2.604, 7.49], [4.814, 5.328, 11.22], [3.978, 0.631, 5.908], [2.709, 4.539, 6.364], [9.294, 6.3, 10.099], [3.624, 8.056, 10.778], [3.137, 3.019, 6.661], [5.168, 0.045, 8.205], [8.206, 8.943, 8.532], [1.182, 9.81, 9.736], [0.126, 0.5, 6.291], [1.202, 4.577, 5.772], [2.591, 0.856, 8.077], [2.606, 2.011, 12.373], [9.595, 8.329, 7.953], [6.825, 8.054, 6.214], [4.353, 6.85, 11.607], [2.78, 1.459, 6.576], [4.155, 1.625, 10.254], [8.992, 4.563, 5.97], [7.443, 5.724, 12.718], [10.44, 6.802, 5.979], [5.329, 1.978, 12.503], [10.389, 5.257, 6.452], [1.007, 9.315, 11.281], [3.793, 6.082, 8.589], [10.294, 8.304, 11.531], [9.295, 3.708, 10.194], [6.708, 1.227, 12.04], [3.939, 5.173, 5.476], [8.042, 10.459, 7.966], [7.034, 8.044, 7.843], [0.086, 0.824, 7.903], [4.993, 6.322, 7.545], [9.786, 8.22, 6.338], [7.77, 4.099, 6.96], [8.176, 8.743, 10.118], [9.235, 4.966, 9.179], [5.027, 0.279, 9.817], [6.305, 4.276, 6.301], [5.329, 0.082, 6.582], [9.102, 3.336, 11.774], [7.97, 1.132, 6.855], [10.423, 5.112, 8.087], [2.345, 8.494, 11.651], [4.068, 2.112, 17.922], [7.627, 2.496, 17.444], [5.765, 7.025, 24.493], [5.237, 8.98, 18.916], [8.816, 1.859, 19.726], [10.158, 3.665, 20.739], [7.229, 10.271, 21.018], [4.509, 3.52, 20.916], [8.528, 1.774, 22.73], [1.808, 8.771, 24.119], [4.394, 0.022, 23.02], [4.278, 0.005, 20.87], [9.641, 3.524, 23.02], [8.646, 3.767, 18.994], [5.806, 5.268, 22.537], [2.927, 10.081, 17.915], [5.269, 3.683, 16.496], [9.82, 6.975, 20.932], [8.207, 7.02, 24.545], [2.955, 0.021, 24.544], [3.279, 5.272, 22.731], [10.046, 3.194, 17.584], [0.514, 7.024, 24.491], [1.863, 5.161, 18.746], [5.765, 3.521, 24.494], [0.557, 8.77, 22.534], [2.956, 3.521, 24.547], [1.807, 5.271, 24.119], [8.206, 0.021, 24.543], [7.06, 8.77, 24.12], [10.362, 8.194, 18.44], [1.808, 1.769, 24.119], [7.157, 6.651, 19.96], [0.556, 5.272, 22.533], [1.801, 9.984, 20.216], [3.346, 8.75, 19.922], [7.516, 3.71, 15.14], [3.278, 1.773, 22.73], [8.53, 8.771, 22.73], [8.527, 5.272, 22.729], [6.398, 5.373, 16.003], [3.266, 7.516, 18.278], [7.732, 8.834, 18.694], [4.704, 7.208, 20.88], [8.206, 3.523, 24.547], [5.806, 1.763, 22.537], [3.892, 1.832, 19.953], [0.555, 1.763, 22.535], [5.69, 5.274, 20.409], [9.7, 6.64, 16.508], [7.058, 1.77, 24.121], [6.487, 8.556, 20.428], [0.528, 4.935, 16.925], [0.728, 5.557, 20.38], [0.302, 1.618, 20.286], [8.453, 6.966, 18.172], [4.393, 3.523, 23.023], [7.165, 1.642, 20.793], [2.956, 7.021, 24.544], [5.806, 8.769, 22.537], [5.944, 1.692, 19.281], [9.644, 0.022, 23.018], [7.058, 5.271, 24.121], [3.278, 8.772, 22.73], [0.515, 3.523, 24.489], [4.393, 7.023, 23.02], [5.766, 0.023, 24.493], [0.514, 0.022, 24.491], [2.05, 2.396, 19.934], [0.262, 8.737, 20.361], [7.62, 5.067, 17.689], [9.644, 7.022, 23.018], [2.545, 4.265, 16.533], [8.894, 2.903, 15.934], [9.167, 1.388, 15.192], [0.434, 0.774, 18.293], [8.043, 7.158, 12.235], [6.192, 10.12, 16.313], [3.34, 5.901, 17.54], [4.615, 5.221, 18.706], [7.158, 3.862, 20.385], [9.859, 5.462, 18.831], [1.574, 0.259, 17.045], [0.854, 9.396, 16.08], [10.209, 4.064, 15.309], [4.365, 9.541, 14.254], [6.83, 7.311, 16.85], [4.573, 1.636, 15.203], [9.872, 10.439, 20.984], [3.577, 2.814, 16.358], [4.477, 6.152, 16.164], [6.362, 8.859, 17.548], [0.471, 7.837, 16.813], [6.748, 5.945, 14.137], [5.861, 2.475, 17.681], [5.507, 0.199, 14.729], [1.714, 6.629, 16.541], [1.859, 7.347, 20.491]]}, "structure_after_r2SCAN": {"cell_angstrom": [10.5, 10.5, 30.0], "elements": "O O O O Si O O Si O O O Si O O Si O O Si O O O O O O O O O O Si O Si O Si O O Si O Si O O O O Si O Si O O Si O O Si Si Si O O Si O O O O O Si Si O Si Si O Si Si Si O O O O O O O O O O O Hf Hf O Hf Hf O O O O O O O O O O O O O Hf O Hf O Hf O O O Hf O O O O Hf O O O O O Hf O Hf O Hf Hf Hf Hf Hf Hf Hf Hf O O O Hf Hf O O Hf O O O Hf O Hf O W O O O O W O O O W O O O O O O Al O Al Al O Al W O O", "tags": "10111101010011110011001101001001100010001001010101010111000000010100100111211111222121211122212122222212121112221111221211211111212212222222111211111111111111111111111111", "positions_angstrom": [[1.221, 1.86, 10.166], [8.316, 8.392, 5.632], [4.067, 4.029, 11.834], [0.84, 0.135, 12.163], [1.201, 1.673, 11.795], [8.779, 4.607, 12.512], [6.318, 6.711, 5.453], [4.082, 2.414, 11.69], [1.421, 1.264, 5.707], [6.505, 0.524, 10.521], [6.534, 1.057, 6.132], [5.37, 5.598, 6.145], [4.508, 9.397, 10.506], [4.492, 5.098, 9.653], [8.955, 7.592, 10.995], [0.078, 2.706, 12.304], [9.181, 1.003, 5.773], [1.27, 0.757, 9.004], [6.988, 0.067, 13.18], [8.073, 2.122, 11.868], [0.269, 9.429, 5.908], [5.67, 9.144, 5.94], [2.587, 1.131, 16.024], [3.274, 7.418, 9.324], [2.613, 5.385, 7.748], [6.42, 5.165, 11.552], [7.86, 4.992, 8.309], [8.038, 2.604, 7.49], [4.855, 5.306, 11.207], [3.978, 0.631, 5.908], [2.709, 4.539, 6.364], [9.273, 6.288, 10.108], [3.662, 8.041, 10.782], [3.137, 3.019, 6.661], [5.168, 0.045, 8.205], [8.206, 8.943, 8.532], [1.185, 9.804, 9.73], [0.126, 0.5, 6.291], [1.202, 4.577, 5.772], [2.591, 0.856, 8.077], [2.684, 1.97, 12.379], [9.595, 8.329, 7.953], [6.825, 8.054, 6.214], [4.396, 6.829, 11.6], [2.78, 1.459, 6.576], [4.187, 1.598, 10.256], [8.992, 4.563, 5.97], [7.535, 5.64, 12.654], [10.44, 6.802, 5.979], [5.435, 1.946, 12.47], [10.389, 5.257, 6.452], [1.031, 9.292, 11.27], [3.793, 6.082, 8.589], [10.307, 8.288, 11.516], [9.356, 3.665, 10.128], [6.788, 1.186, 11.97], [3.939, 5.173, 5.476], [8.042, 10.459, 7.966], [7.034, 8.044, 7.843], [0.086, 0.824, 7.903], [4.993, 6.322, 7.545], [9.786, 8.22, 6.338], [7.77, 4.099, 6.96], [8.178, 8.733, 10.12], [9.235, 4.966, 9.179], [5.053, 0.262, 9.81], [6.305, 4.276, 6.301], [5.329, 0.082, 6.582], [9.19, 3.286, 11.703], [7.97, 1.132, 6.855], [10.423, 5.112, 8.087], [2.368, 8.467, 11.639], [4.588, 1.553, 17.852], [8.128, 1.959, 17.302], [6.348, 6.463, 24.402], [5.765, 8.428, 18.8], [9.365, 1.307, 19.611], [10.719, 3.102, 20.655], [7.808, 9.706, 20.927], [5.073, 2.957, 20.825], [9.11, 1.212, 22.64], [2.39, 8.209, 24.029], [4.976, -0.54, 22.929], [4.868, -0.572, 20.782], [10.224, 2.962, 22.929], [9.178, 3.217, 18.878], [6.388, 4.706, 22.446], [3.426, 9.532, 17.79], [5.763, 3.134, 16.415], [10.37, 6.43, 20.838], [8.789, 6.458, 24.455], [3.538, -0.541, 24.453], [3.861, 4.71, 22.641], [10.54, 2.655, 17.439], [1.097, 6.462, 24.401], [2.39, 4.593, 18.666], [6.348, 2.959, 24.404], [1.14, 8.208, 22.444], [3.538, 2.959, 24.456], [2.389, 4.709, 24.028], [8.789, -0.541, 24.453], [7.642, 8.208, 24.03], [10.908, 7.634, 18.349], [2.39, 1.207, 24.029], [7.719, 6.113, 19.899], [1.138, 4.71, 22.442], [2.372, 9.418, 20.126], [3.892, 8.171, 19.847], [8.014, 3.294, 15.011], [3.861, 1.211, 22.64], [9.112, 8.209, 22.64], [9.109, 4.71, 22.639], [6.86, 4.859, 15.937], [3.782, 6.965, 18.206], [8.261, 8.292, 18.59], [5.267, 6.656, 20.793], [8.789, 2.961, 24.456], [6.388, 1.201, 22.447], [4.449, 1.262, 19.878], [1.138, 1.201, 22.445], [6.265, 4.715, 20.319], [10.206, 6.088, 16.418], [7.641, 1.208, 24.031], [7.018, 8.02, 20.318], [1.047, 4.384, 16.792], [1.255, 4.996, 20.287], [0.849, 1.06, 20.195], [8.981, 6.416, 18.091], [4.975, 2.961, 22.933], [7.738, 1.076, 20.698], [3.538, 6.459, 24.454], [6.389, 8.207, 22.446], [6.502, 1.163, 19.192], [10.226, -0.54, 22.927], [7.641, 4.709, 24.031], [3.861, 8.21, 22.639], [1.098, 2.961, 24.398], [4.976, 6.461, 22.93], [6.348, -0.539, 24.402], [1.097, -0.54, 24.401], [2.606, 1.815, 19.841], [0.821, 8.182, 20.264], [8.122, 4.518, 17.626], [10.226, 6.46, 22.927], [3.051, 3.727, 16.442], [9.361, 2.407, 15.796], [9.591, 0.898, 15.026], [0.934, 0.195, 18.238], [8.046, 7.136, 12.248], [6.689, 9.51, 16.143], [3.844, 5.347, 17.482], [5.145, 4.68, 18.634], [7.723, 3.309, 20.304], [10.384, 4.904, 18.745], [2.054, -0.294, 16.957], [1.316, 8.855, 15.981], [10.723, 3.529, 15.185], [4.731, 9.026, 14.11], [7.356, 6.754, 16.787], [4.999, 1.074, 15.15], [10.433, 9.883, 20.896], [4.059, 2.268, 16.304], [4.952, 5.62, 16.097], [6.888, 8.313, 17.437], [0.976, 7.286, 16.705], [6.956, 5.637, 14.129], [6.372, 1.939, 17.594], [5.892, -0.353, 14.631], [2.227, 6.087, 16.475], [2.403, 6.781, 20.413]]}, "run_times": ["melt and quench of 2 cells with the learned potential PET-MAD, 64 runs (170 atoms): 2,884 to 5,459 s each on 4 vCPUs (AMD EPYC).", "r²SCAN relaxation, 127 runs (170 atoms): 126 to 1,342 s each on 16 vCPUs (AMD EPYC, Intel Xeon).", "HSE06 single point, 4 runs (170 atoms): 478 to 1,537 s each on 16 vCPUs (AMD EPYC, Intel Xeon)."]}